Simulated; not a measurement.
{"title": "an adsorbed ReO₃ taking F from the terrace, and leaving as ReO₃F, on Re(0001) with 1 F on the cell's terrace", "sort": "a metal adatom's uptake of a ligand, and its desorption", "process": "chemical etching, by neutral molecules or atoms in a vacuum, with no ions, light or solvent", "equation": "*ReO₃ + *F → ReO₃F(g)", "notation": "A star marks an atom or group that is bound to the metal, and (g) one molecule in the gas. The adatom is written with every ligand that touches it, whether or not that also touches the terrace.", "surface": "Re(0001), with one Re adatom as *ReO₃, and 1 further F on the terrace in each cell (1.0 per nm²). A learned potential relaxed 240 arrangements, and DFT 3 of the lowest that have just those ligands on the adatom, a further F near it and a whole terrace. The lowest that kept those ligands and the terrace in DFT began the search for paths. But the energies count from a form that r²SCAN+rVV10 puts about 0.28 eV lower. It came from a later check, which compared the minima that DFT had already met with any new ones that a learned potential proposed and DFT relaxed, with the further F at any distance. Another may be lower still.", "series": [{"series": "A metal's adatom takes a ligand from the terrace and desorbs (the element that it takes: F; the atoms of that element that it already has: 0; its other ligands, which are O atoms: 3; the atoms of that element on the cell's terrace: 1)", "what_changes": "the metal and its face", "here": "Re on Re(0001)"}, {"series": "A metal's adatom takes a ligand from the terrace and desorbs (the metal and its face: Re on Re(0001); the atoms of that element that it already has: 0; its other ligands, which are O atoms: 3; the atoms of that element on the cell's terrace: 1)", "what_changes": "the element that it takes", "here": "F"}, {"series": "A metal's adatom takes a ligand from the terrace and desorbs (the metal and its face: Re on Re(0001); the element that it takes: F; the atoms of that element that it already has: 0; the atoms of that element on the cell's terrace: 1)", "what_changes": "its other ligands, which are O atoms", "here": 3}, {"series": "A metal's adatom takes a ligand from the terrace and desorbs (the metal and its face: Re on Re(0001); the element that it takes: F; the atoms of that element that it already has: 0; its other ligands, which are O atoms: 3)", "what_changes": "the atoms of that element on the cell's terrace", "here": 1}], "method": {"slab": "The slab was cut from the bulk crystal, with 4 atomic layers. The lowest 2 are held at the bulk's places. For this record DFT relaxed all but the 32 held atoms of the slab's 69 (Re₆₅O₃F), in a periodic cell of 11.01 by 11.01 Å at 120° (1.05 nm²) that is 22.5 Å high.", "dft": "Plane-wave PAW DFT, with a cutoff of 570 eV (around which the plane waves fade out), a 3×3 mesh of k-points centred on Γ, Gaussian smearing of 0.2 eV and a dipole correction. Each gas is one molecule in a box, at the same cutoff. Structures were converged on r²SCAN+rVV10's own forces, to 0.03 eV/Å unless a doubt says otherwise, by our optimiser, in which a learned potential only chooses the next point. Each energy is then a single point with a search for lower electronic states, magnetic ones included. The values in rev-vdW-DF2 and RPBE are such single points on r²SCAN+rVV10's structures, and not those methods' own minima or saddles. RPBE has no dispersion term, so can put a state that dispersion binds, as it does a large adsorbed molecule, far too high.", "search": "Paths were searched with the potential PET-MAD (PET-MAD-S 1.6, learned from r²SCAN without spin), with D3(BJ) added. From 2 choices of reacting atoms it relaxed 95 poses with the bonds half made, tried to climb from 1 of them to saddles, and drove the bonds from 10 other starts, and found 9 paths, repeats included. The choices were of these sorts: with F pulled along the terrace; with F pulled off the terrace. 4 of the lowest paths were then tried in DFT. The record gives the lowest, preferring those without side reactions. Each saddle has a negative curvature in DFT, and was followed down on both sides. A lower path, or another reaction altogether, may exist. Beside those counts, a second search from 20 new starts, with another learned potential, offered DFT two further paths. A further search with the first potential set a terrace's F down all around the group, and pulled it in from 3 places where it came to rest. That gave no path, or none that looked clearly better, for DFT to follow. The path leaves out a move of over 1 Å on the terrace. So a learned potential tried 269 hops, turns and uptakes, in search of a whole route, with any minima that the terrace's symmetry or an exchange of like atoms relates taken as one. DFT sized 1 route, by a few steps of relaxation at new minima, and across the proposed modes of new saddles.", "zero_point_terms": "They are harmonic, from the vibrations of 8 atoms at and around the reacting bonds, with all the others held.", "warnings": "The optimiser's points go through the program's interface for dynamics, which can warn of a trajectory's energy whenever the search jumps to an unrelated structure. A real change of electronic state at a given structure shows against its single point, and is then listed as a doubt."}, "known_errors": ["This sort of step hasn't been checked against measurements. In a related check of 14 measured bonds of H, O, Cl and I atoms to metals, r²SCAN+rVV10 overbound by a mean 12% (28% in the four with a halogen), where RPBE erred by 5%.", "In 25 such steps whose site and path were searched again, from other seeds and harder, the barrier moved by a mean 0.09 eV (16%). It fell by 0.1 to 0.2 eV in four, and rose by 0.1 to 0.5 eV in six. ", "Energies are electronic ones, extrapolated to no smearing, with no zero-point, thermal or entropy terms and no spin–orbit coupling. They hold for this slab and coverage, and the slab's size wasn't varied for this case.", "The adatom stands for one that a step edge, an ion or earlier etching has supplied, and the cost of making it isn't included. Real metals often etch through a thicker reacted layer, or as dimers and trimers, which weren't calculated."], "reacting_bonds": {"mechanism_searched": "The adatom binds one more F, which may also stay bound to the terrace. The path ends at the adsorbed ReO₃F, if that has a minimum, and the desorption is then given only as an energy.", "bonds_to_form": ["Re65–F69"], "bonds_free_to_break_or_stay": ["Re52–F69", "Re64–F69"]}, "outcome": "One saddle was found on the path. The step's largest rise is from the surface before the step to the products apart. The path's end is barely a minimum, and would hardly last. The barrier counts from before a move of 2.7 Å to the path's start, whose own saddle wasn't located. At the path's end the new ligand is on 1 terrace atom.", "values": [{"quantity": "barrier", "definition": "The energy of the saddle less that of the surface before the step. The path itself starts 0.35 eV above the latter, and no saddle between those two was converged.", "eV": {"r²SCAN+rVV10": 1.34, "rev-vdW-DF2": 1.26, "RPBE": 1.51}, "agreement": "The slab's 2 methods with dispersion span 0.08 eV, or 6% of r²SCAN+rVV10's value.", "zero_point_term_to_add_eV": {"r²SCAN+rVV10": -0.04}}, {"quantity": "reverse barrier", "definition": "The energy of the saddle less that of the path's end.", "eV": {"r²SCAN+rVV10": 0.02, "rev-vdW-DF2": 0.03, "RPBE": 0.03}, "agreement": "The slab's 2 methods with dispersion span 0.01 eV.", "zero_point_term_to_add_eV": {"r²SCAN+rVV10": 0.0}}, {"quantity": "largest rise", "definition": "Each method's own largest rise from one state to a later one, between the reactants and the products, among the states that it calculated. In r²SCAN+rVV10 it's from the surface before the step to the products apart.", "eV": {"r²SCAN+rVV10": 3.76, "rev-vdW-DF2": 3.05, "RPBE": 1.57}, "agreement": "The slab's 2 methods with dispersion span 0.71 eV, or 19% of r²SCAN+rVV10's value.", "zero_point_term_to_add_eV": {"r²SCAN+rVV10": 0.01}}, {"quantity": "reaction energy", "definition": "The energy of the products apart less that of the surface before the step. It's negative where the step releases energy. The surface after was relaxed from this path's end, and may not be in its lowest form.", "eV": {"r²SCAN+rVV10": 3.76, "rev-vdW-DF2": 3.05, "RPBE": 1.57}, "agreement": "The slab's 2 methods with dispersion agree on the sign, and span 0.71 eV, or 19% of r²SCAN+rVV10's value. RPBE, without dispersion, has the same sign as r²SCAN+rVV10.", "zero_point_term_to_add_eV": {"r²SCAN+rVV10": 0.01}}, {"quantity": "reaction energy before anything leaves", "definition": "The energy of the path's end less that of the surface before the step. The path's end may not be the adsorbed product's lowest form.", "eV": {"r²SCAN+rVV10": 1.32, "rev-vdW-DF2": 1.23, "RPBE": 1.48}, "agreement": "The slab's 2 methods with dispersion agree on the sign, and span 0.09 eV, or 7% of r²SCAN+rVV10's value. RPBE, without dispersion, has the same sign as r²SCAN+rVV10.", "zero_point_term_to_add_eV": {"r²SCAN+rVV10": -0.03}}, {"quantity": "desorption energy of what leaves", "definition": "The energy of the products apart less that of the path's end. It includes the surface's relaxation afterwards, and no barrier to it was searched for. The path's end may not be the adsorbed product's lowest form.", "eV": {"r²SCAN+rVV10": 2.44, "rev-vdW-DF2": 1.82, "RPBE": 0.09}, "agreement": "The slab's 2 methods with dispersion agree on the sign, and span 0.62 eV, or 25% of r²SCAN+rVV10's value. RPBE, without dispersion, has the same sign as r²SCAN+rVV10.", "zero_point_term_to_add_eV": {"r²SCAN+rVV10": 0.04}}, {"quantity": "reaction energy to the lowest adsorbed product found", "definition": "The energy of the lowest adsorbed product found, less that of the surface before the step. It came from a later check, which compared the minima that DFT had already met with any new ones that a learned potential proposed and DFT relaxed. No path to it is given. In it the adatom is on 3 terrace atoms, and has O at 1.82 Å (on 1 terrace atom), O at 1.82 Å (on 1 terrace atom), O at 1.82 Å (on 1 terrace atom) and F at 1.91 Å (clear of the terrace).", "eV": {"r²SCAN+rVV10": 0.53, "rev-vdW-DF2": 0.35, "RPBE": 0.17}, "agreement": "The slab's 2 methods with dispersion agree on the sign, and span 0.18 eV, or 34% of r²SCAN+rVV10's value. RPBE, without dispersion, has the same sign as r²SCAN+rVV10."}, {"quantity": "desorption energy from the lowest adsorbed product found", "definition": "The energy of the products apart less that of this adsorbed product. No barrier to it was searched for.", "eV": {"r²SCAN+rVV10": 3.22, "rev-vdW-DF2": 2.7, "RPBE": 1.4}, "agreement": "The slab's 2 methods with dispersion agree on the sign, and span 0.52 eV, or 16% of r²SCAN+rVV10's value. RPBE, without dispersion, has the same sign as r²SCAN+rVV10."}], "rate_constants": {"about": "log₁₀ of rates in s⁻¹ over one saddle at one site, by harmonic transition-state theory. Each takes its method's energies, and r²SCAN+rVV10's quantum vibrations of the atoms that the zero-point terms cover, with those under 50 cm⁻¹ raised to that. The spread is that of the methods with dispersion. It isn't the whole error, since tunnelling, other paths, anharmonic motion and the other atoms' entropy are left out. None is given where a barrier is too low for the theory, or from a molecule that the method binds by under 3kT. They haven't been checked against measurements, and aren't rates of growth or etching.", "tables": [{"of": "From the surface before the step over the saddle. The products lie above this saddle, so the whole step can be far slower.", "rates": [{"celsius": 25, "log10_per_second": {"r²SCAN+rVV10": -9.1, "rev-vdW-DF2": -7.8, "RPBE": -12.1}, "spread_in_decades": 1.3}, {"celsius": 250, "log10_per_second": {"r²SCAN+rVV10": 0.5, "rev-vdW-DF2": 1.3, "RPBE": -1.2}, "spread_in_decades": 0.8}, {"celsius": 600, "log10_per_second": {"r²SCAN+rVV10": 5.7, "rev-vdW-DF2": 6.1, "RPBE": 4.6}, "spread_in_decades": 0.4}]}]}, "states": {"about": "All of these are r²SCAN+rVV10's, unless a key names another method. An atom's number is its place in the cell, and a bonded neighbour is any atom within about 1.3 times the sum of the covalent radii, which at a saddle can be a mere contact. Energies count from the surface before the step, with any arriving gas far away. An imaginary wavenumber is from DFT's curvature along a direction that the optimiser's model gave, so its size is a lower limit. Where a molecule has no bound empty level, its LUMO is a state of its box. A d band's centre is taken from 10 eV below the Fermi level to 5 eV above. The dipole is the whole cell's, and is positive where its positive end is on top.", "in_order": [{"state": "the surface before the step", "is": "a minimum", "energy_eV": 0.0, "lengths_Å": {"Re65–F69": 6.39, "Re52–F69": 4.47, "Re64–F69": 2.22}, "bonded_neighbours_Å": {"Re52": "9 Re at 2.60 to 2.77", "Re64": "F69 2.22, 9 Re at 2.63 to 2.85", "Re65": "O67 1.80, O68 1.80, O66 1.80, Re53 2.58, Re54 2.58, Re58 2.58", "F69": "Re64 2.22, Re61 2.22, Re60 2.22"}, "bader_charges_e": {"Re52": -0.02, "Re64": 0.11, "Re65": 1.68, "F69": -0.7}, "work_function_eV": 5.08, "d_band_centres_from_the_fermi_level_eV": {"Re52": -0.73, "Re64": -0.74, "Re65": -1.4}, "dipole_e_Å": 0.13}, {"state": "the path's start", "is": "a minimum", "energy_eV": 0.35, "lengths_Å": {"Re65–F69": 3.53, "Re52–F69": 2.24, "Re64–F69": 2.16}, "other_bonds_since_the_reactants": "Re49–Re65, Re49–F69, Re53–O67, Re57–O67, Re58–O68 and Re59–O68 formed, and Re53–O66, Re58–Re65, Re60–F69, Re61–F69, Re65–O67 and Re65–O68 parted"}, {"state": "the saddle", "is": "a saddle", "energy_eV": 1.34, "lengths_Å": {"Re65–F69": 2.33, "Re52–F69": 2.84, "Re64–F69": 3.41}, "angles_deg": {"Re52–F69–Re65": 108, "Re64–F69–Re65": 134}, "imaginary_wavenumber_per_cm": 105, "bonded_neighbours_Å": {"Re52": "9 Re at 2.59 to 2.78", "Re64": "9 Re at 2.60 to 2.86", "Re65": "O66 1.70, O68 2.08, O67 2.22, F69 2.33, Re54 2.46, Re53 2.62, Re49 2.78, Re58 3.20", "F69": "Re49 2.07, Re65 2.33"}, "bader_charges_e": {"Re52": 0.02, "Re64": -0.04, "Re65": 1.47, "F69": -0.68}, "work_function_eV": 5.49, "dipole_e_Å": -0.1, "other_bonds_since_the_reactants": "Re49–Re65, Re49–F69, Re53–O67, Re57–O67, Re58–O68 and Re59–O68 formed, and Re53–O66, Re58–Re65, Re60–F69, Re61–F69 and Re65–O67 parted"}, {"state": "the path's end", "is": "a minimum", "energy_eV": 1.32, "lengths_Å": {"Re65–F69": 2.12, "Re52–F69": 3.04, "Re64–F69": 3.64}, "bonded_neighbours_Å": {"Re52": "9 Re at 2.59 to 2.77", "Re64": "9 Re at 2.60 to 2.85", "Re65": "O66 1.70, O68 2.13, O67 2.22, F69 2.12, Re54 2.45, Re53 2.67, Re49 2.76, Re58 3.24", "F69": "Re65 2.12, Re49 2.16"}, "bader_charges_e": {"Re52": -0.01, "Re64": -0.05, "Re65": 1.54, "F69": -0.68}, "work_function_eV": 5.46, "dipole_e_Å": -0.08, "other_bonds_since_the_reactants": "Re49–Re65, Re49–F69, Re53–O67, Re57–O67, Re58–O68 and Re59–O68 formed, and Re53–O66, Re58–Re65, Re60–F69, Re61–F69 and Re65–O67 parted"}, {"state": "the surface after the step", "is": "a minimum", "bonded_neighbours_Å": {"Re52": "9 Re at 2.63 to 2.75", "Re64": "9 Re at 2.63 to 2.75"}, "bader_charges_e": {"Re52": -0.08, "Re64": -0.08}, "work_function_eV": 5.12, "dipole_e_Å": 0.11}, {"state": "the leaving gas", "is": "a molecule of ReO₃F", "lengths_Å": {"Re65–F69": 1.84}, "bonded_neighbours_Å": {"Re65": "O68 1.69, O67 1.69, O66 1.69, F69 1.84", "F69": "Re65 1.84"}, "bader_charges_e": {"Re65": 2.93, "F69": -0.59}, "homo_lumo_gap_eV": {"r²SCAN+rVV10": 4.9}}]}, "structures": {"about": "Positions in Å of the reacting groups and the atoms that hold them, with the vacuum along +z. The minima and saddles are r²SCAN+rVV10's. The slab is periodic in its plane, so two bonded atoms may be printed a cell apart.", "the path's start": "Re49 1.38 0.87 12.72; Re52 2.80 -1.62 12.62; Re53 4.16 0.65 12.65; Re54 2.63 3.27 12.64; Re57 6.90 0.77 12.65; Re58 5.57 3.21 12.66; Re59 4.14 5.60 12.64; Re64 -0.05 -1.63 12.63; Re65 3.40 1.97 14.60; O66 2.36 1.38 15.80; O67 5.47 1.65 14.02; O68 4.15 3.93 14.00; F69 1.31 -0.84 14.11", "the saddle": "Re49 1.45 0.83 12.91; Re52 2.75 -1.59 12.59; Re53 4.15 0.65 12.58; Re54 2.64 3.27 12.57; Re57 6.90 0.78 12.66; Re58 5.56 3.20 12.68; Re59 4.12 5.60 12.65; Re64 -0.01 -1.60 12.59; Re65 3.27 2.05 14.61; O66 2.29 2.37 15.96; O67 5.36 1.58 14.00; O68 4.11 3.87 14.04; F69 2.02 0.09 14.75", "the path's end": "Re49 1.45 0.83 12.91; Re52 2.75 -1.60 12.58; Re53 4.13 0.65 12.57; Re54 2.65 3.27 12.56; Re57 6.89 0.78 12.66; Re58 5.55 3.20 12.69; Re59 4.12 5.60 12.65; Re64 0.00 -1.60 12.60; Re65 3.21 2.07 14.62; O66 2.26 2.64 15.91; O67 5.29 1.57 14.02; O68 4.10 3.90 14.01; F69 2.12 0.28 14.89"}, "run_times": ["search for an adatom's site with the learned potential PET-MAD and D3(BJ), 2 runs (69 atoms): 879 to 916 s each on 16 vCPUs (AMD EPYC).", "r²SCAN+rVV10 relaxation, with the learned potential PET-MAD choosing the steps, 10 runs (64 to 69 atoms): 125 to 1,159 s each on 16 vCPUs (AMD EPYC, AMD EPYC 9755, Intel Xeon, Intel Xeon 6975P-C).", "r²SCAN+rVV10 single point, with a search for lower electronic states, 13 runs (64 to 69 atoms): 534 to 1,775 s each on 16 vCPUs (AMD EPYC, AMD EPYC 9755, Intel Xeon, Intel Xeon Platinum 8375C).", "r²SCAN+rVV10 relaxations of a molecule in the DFT code, from several shapes and spins (5 atoms): 506 s on 8 vCPUs (Intel Xeon).", "search for the step's paths with the learned potential PET-MAD and D3(BJ) (69 atoms): 1,695 s on 16 vCPUs (Intel Xeon).", "starts for a second search with the learned potential PET-MAD and D3(BJ) (69 atoms): 471 s on 8 vCPUs (AMD EPYC).", "searches for saddles and their ends with a learned potential, and not DFT, 6 runs (69 atoms): 20 to 159 s each on one shared H100.", "single points on a second search's paths with the learned potential PET-MAD and D3(BJ) (69 atoms): 71 s on 4 vCPUs (AMD EPYC).", "r²SCAN+rVV10 search for saddles and their ends in the DFT code, with the learned potential PET-MAD choosing the steps (69 atoms): 5,908 s on 16 vCPUs (Intel Xeon).", "r²SCAN+rVV10 relaxation of a molecule in the DFT code, with the learned potential PET-MAD choosing the steps, 2 runs (5 atoms): 60 to 65 s each on 8 vCPUs (Intel Xeon).", "r²SCAN+rVV10 single point of a molecule in the DFT code, with a search for lower electronic states, 2 runs (5 atoms): 58 to 70 s each on 8 vCPUs (Intel Xeon).", "rev-vdW-DF2 single point of a molecule in the DFT code, with a search for lower electronic states (5 atoms): 48 s on 8 vCPUs (Intel Xeon).", "RPBE single point of a molecule in the DFT code, with a search for lower electronic states (5 atoms): 27 s on 8 vCPUs (Intel Xeon).", "rev-vdW-DF2 single point, with a search for lower electronic states, 2 runs (69 atoms): 561 to 588 s each on 16 vCPUs (AMD EPYC 9755).", "RPBE single point, with a search for lower electronic states, 2 runs (69 atoms): 569 to 580 s each on 16 vCPUs (AMD EPYC 9755).", "rev-vdW-DF2 single points on 3 structures in the DFT code, with a search for lower electronic states (69 atoms): 949 s on 16 vCPUs (AMD EPYC).", "RPBE single points on 3 structures in the DFT code, with a search for lower electronic states (69 atoms): 958 s on 16 vCPUs (AMD EPYC).", "r²SCAN+rVV10 force constants by finite differences in the DFT code, 4 runs (64 to 69 atoms): 895 to 4,242 s each on 16 vCPUs (AMD EPYC 9755, Intel Xeon).", "r²SCAN+rVV10 force constants by finite differences in the DFT code (5 atoms): 272 s on 8 vCPUs (Intel Xeon).", "search for paths from an adatom's other sides with the learned potential PET-MAD and D3(BJ) (69 atoms): 1,211 s on 16 vCPUs (AMD EPYC).", "relaxations with a learned potential, and not DFT (69 atoms): 1 s on one shared H100.", "r²SCAN+rVV10 rough relaxation of a proposed saddle across its mode in the DFT code, with the learned potential PET-MAD choosing the steps, 4 runs (69 atoms): 247 to 520 s each on 16 vCPUs (AMD EPYC 9755).", "r²SCAN+rVV10 rough relaxation of a proposed minimum in the DFT code, with the learned potential PET-MAD choosing the steps, 3 runs (69 atoms): 179 to 299 s each on 16 vCPUs (AMD EPYC 9755)."]}